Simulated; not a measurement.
{"property": "core-level binding energies and their shifts (XPS)", "surface": "bare W(110)", "species": "CF3 (trifluoromethyl radical), after a reaction on the surface. It is split into CF (bonded to the surface's W) and 2 × F (bonded to the surface's W). Within the adsorbate 2 C–F bonds opened.", "structure_from": "r²SCAN+rVV10 in our DFT code relaxed it, after a search with a learned potential. That search was for the whole adsorbate and met this product on the way, so other products may lie lower, and the barrier to it wasn't calculated. In that functional it lies at -6.33 eV from the clean slab and the free adsorbate.", "series": ["Core levels of the products of the adsorption of CFx on bare W(110), changing the number of F", "Core levels of the products of the adsorption of CF3 on the close-packed faces of bare metals, changing the metal", "Core levels of the products of the adsorption of CF3 on the metals, nitrides and oxides that meet in selective deposition, changing the surface"], "slab": "The slab was cut from the bulk crystal, with 4 atomic layers. The lowest 2 are held at the bulk's places. Here its cell has 64 W, C and 3 F in all, on 1.13 nm², which makes 0.88 of the added species per nm².", "definition": "A binding energy is the energy that takes one electron out of that atom's core shell, with the other electrons relaxed and the nuclei held, as in the main line of an X-ray photoelectron spectrum (XPS). It counts from the Fermi level. For a shift from a gas, the clean face's work function is added. A shift is this line less the other, so that a positive one is a higher binding energy. Its initial-state part is the change in the depth of the shell's Kohn–Sham level without a hole, and its final-state part is the rest, which is negative where the hole is better screened. Satellites, multiplets and vibrations are left out.", "method": "Plane-wave PAW DFT in VASP 6.6.1, in r²SCAN, RPBE and PBEsol, all on that one structure, with a cutoff of 450 eV, real-space projectors, Gaussian smearing of 0.15 eV, a Γ-centred 3×3 mesh, and the Coulomb kernel cut off across the vacuum. The PAW files are W_sv_GW, C and F. Each energy is the difference of two self-consistent total energies, with and without the hole (ΔSCF). The hole is spherical and has no spin, and the rest of the core is frozen. The runs have no spin. The electron goes to the Fermi level. Our own classical correction, for a charge and its mirror image with the calculated dipole, takes out the repulsion of the hole's periodic images. Charges are Bader's, from critic2, and count the hole's own. They're only a rough guide to a shift, since a hole makes its atom's basin swell, and the border between two atoms of one element moves easily. So a species' gain of Bader electrons overstates what the hole draws from the slab, most of all where its atom is bonded to the surface. A bond here is a distance within about 0.4 Å of the sum of two covalent radii.", "scale": "The calculation gives only differences, so each functional is made to match one measured line of each element, which no shift depends on: F 1s at 694.31 eV in HF gas (as given by Beach, 1985); C 1s at 290.84 eV in CH4 gas (as given by Wang and Chong, 2025); W 4f7/2 at 31.4 eV from the Fermi level in tungsten (as given by the X-Ray Data Booklet).", "known_errors": "Our lab check was on faces of metals, clean and with atoms or small molecules. r²SCAN missed 19 measured shifts of the substrate's own top atoms by 0.07 eV on average, or 20% of their mean size (RPBE by 0.06 eV and PBEsol by 0.06 eV), and by 0.1 at most, and had the right sign in 15 of the 15 of 0.2 eV or more. It missed 34 binding energies by 0.20 eV on average, or 0.05% (RPBE by 0.26 eV and PBEsol by 0.27 eV), and by 0.7 at most. In a change of those from one species or surface to another it missed by 0.29 eV, or 23% of the changes' mean size. That met our own marks. It had no case like this one, with such a species on this sort of substrate, so these values' errors may be larger. On the molecules by which we chose the PAW files, r²SCAN's shifts differed on average from those of all-electron PySCF, whose whole core relaxes, by 0.03 eV for F (3%; 8 molecules; 0.01 eV in the final-state part alone), 0.05 eV for C (1%; 10 molecules; 0.03 eV in the final-state part alone) and 0.07 eV for W (1%; 4 molecules; 0.03 eV in the final-state part alone). In tests on Al, Cu or Ru, a line moved by 0.02 eV on average and 0.07 at most with the holes twice as far apart, at the same coverage (6 holes, in PBEsol); by 0.01 eV on average and 0.02 at most with a finer k-mesh (6 holes, in PBEsol); by 0.04 eV on average and 0.14 at most with a cutoff of 600 eV and exact projectors (6 holes, in r²SCAN). At the top of a tall species the holes' distance moved one by 0.11 eV. No thicker slab of a metal was tested. No shift of a surface species from a free molecule was checked against measurements, and such a one also has the error of the face's vacuum level. The lines are for this coverage, and include the field of the species in the other cells. In three PBEsol tests outside metals, a quarter of the coverage moved a line by 0.14 to 0.37 eV, or 14 to 27% of the species' change to the vacuum level. A line also depends on its structure: bonds 0.02 Å shorter moved one molecule's Hf 4f by 0.22 eV.", "substrate": {"about": "Its own lines are of a hole in a supercell of 64 atoms of the bulk crystal, at the slab's calculated lattice. The scales' crystals have lattices of their own, so even a pure metal's line can differ a little from the one that sets its scale.", "binding_energy_eV": {"W 4f7/2": {"r²SCAN": 31.39, "RPBE": 31.39, "PBEsol": 31.39}}, "clean_face's_work_function_eV": {"r²SCAN": 4.92, "RPBE": 4.68, "PBEsol": 4.92}, "work_function_with_the_species_in_r²SCAN_eV": 5.18}, "lines": [{"line": "F 1s", "atom": "F1", "which_is": "F, bonded to 2 W of the surface", "atoms_like_it_with_itself": 2, "bond_lengths_ang": {"surface W": [2.1, 2.12]}, "height_over_the_clean_face's_outermost_heavy_atom_ang": 1.6, "binding_energy_eV": {"r²SCAN": 684.46, "RPBE": 684.45, "PBEsol": 684.56}, "shifts": [{"from": "free HF's F bonded to H", "eV": {"r²SCAN": -4.94, "RPBE": -5.18, "PBEsol": -4.84}, "initial-state_part_in_r²SCAN_eV": 0.69, "final-state_part_in_r²SCAN_eV": -5.63}], "in_r²SCAN": {"bader_charge_without_and_with_the_hole_e": [-0.72, -0.06], "species'_gain_of_bader_electrons_with_the_hole": 0.39, "correction_for_the_hole's_images_already_included_eV": 0.0}}, {"line": "C 1s", "atom": "C2", "which_is": "C in CF, bonded to F, and to 4 W of the surface", "atoms_like_it_with_itself": 1, "bond_lengths_ang": {"F": [1.36], "surface W": [2.08, 2.08, 2.49, 2.49]}, "height_over_the_clean_face's_outermost_heavy_atom_ang": 1.3, "binding_energy_eV": {"r²SCAN": 284.52, "RPBE": 284.59, "PBEsol": 284.81}, "shifts": [{"from": "free CH4's C bonded to 4 H", "eV": {"r²SCAN": -1.4, "RPBE": -1.57, "PBEsol": -1.12}, "initial-state_part_in_r²SCAN_eV": 3.51, "final-state_part_in_r²SCAN_eV": -4.91}], "in_r²SCAN": {"bader_charge_without_and_with_the_hole_e": [-0.41, -0.74], "species'_gain_of_bader_electrons_with_the_hole": 1.07, "correction_for_the_hole's_images_already_included_eV": 0.0}}, {"line": "F 1s", "atom": "F3", "which_is": "F in CF, bonded to C", "atoms_like_it_with_itself": 1, "bond_lengths_ang": {"C": [1.36]}, "height_over_the_clean_face's_outermost_heavy_atom_ang": 2.6, "binding_energy_eV": {"r²SCAN": 685.08, "RPBE": 685.13, "PBEsol": 685.18}, "shifts": [{"from": "free HF's F bonded to H", "eV": {"r²SCAN": -4.31, "RPBE": -4.5, "PBEsol": -4.21}, "initial-state_part_in_r²SCAN_eV": 0.77, "final-state_part_in_r²SCAN_eV": -5.08}], "in_r²SCAN": {"bader_charge_without_and_with_the_hole_e": [-0.66, 0.0], "species'_gain_of_bader_electrons_with_the_hole": 0.79, "correction_for_the_hole's_images_already_included_eV": -0.02}}, {"line": "W 4f7/2", "atom": "W4", "which_is": "surface W bonded to 10 W, and to F of the species", "atoms_like_it_with_itself": 4, "bond_lengths_ang": {"W": "2.65 to 3.22", "species F": [2.12]}, "height_over_the_clean_face's_outermost_heavy_atom_ang": 0.1, "binding_energy_eV": {"r²SCAN": 31.39, "RPBE": 31.39, "PBEsol": 31.41}, "shifts": [{"from": "the substrate's own line", "eV": {"r²SCAN": 0.0, "RPBE": 0.0, "PBEsol": 0.02}, "initial-state_part_in_r²SCAN_eV": 0.17, "final-state_part_in_r²SCAN_eV": -0.17}], "in_r²SCAN": {"bader_charge_without_and_with_the_hole_e": [0.23, -0.32], "range_of_the_like_atoms'_initial-state_shifts_from_this_one_eV": [0.0, 0.15], "correction_for_the_hole's_images_already_included_eV": 0.0}}, {"line": "W 4f7/2", "atom": "W5", "which_is": "surface W bonded to 10 W, and to C of the species", "atoms_like_it_with_itself": 4, "bond_lengths_ang": {"W": "2.65 to 3.32", "species C": [2.08]}, "height_over_the_clean_face's_outermost_heavy_atom_ang": 0.0, "binding_energy_eV": {"r²SCAN": 31.17, "RPBE": 31.17, "PBEsol": 31.17}, "shifts": [{"from": "the substrate's own line", "eV": {"r²SCAN": -0.22, "RPBE": -0.23, "PBEsol": -0.23}, "initial-state_part_in_r²SCAN_eV": -0.14, "final-state_part_in_r²SCAN_eV": -0.08}], "in_r²SCAN": {"bader_charge_without_and_with_the_hole_e": [0.29, -0.31], "range_of_the_like_atoms'_initial-state_shifts_from_this_one_eV": [0.0, 0.19], "correction_for_the_hole's_images_already_included_eV": 0.0}}], "agreement_of_the_functionals": {"shifts_whose_sign_they_agree_on": 4, "shifts_whose_sign_they_disagree_on": 0, "other_shifts_within_0.1_eV_of_zero_in_one_or_more": 1, "their_mean_span": "0.22 eV, or 10% of the shifts' mean size"}, "clean_face's_top_atoms'_binding_energies_in_r²SCAN_eV": ["W bonded to 10 W, 0.0 Å deep: 31.16", "W bonded to 14 W, 2.2 Å deep: 31.40"], "structure": {"about": "In Å, with z along the outward normal. The atoms with lines are numbered, and the rest of the species and the slab's nearest atoms follow.", "cell_ang": [[10.951, 0.0, 0.0], [-3.65, 10.325, 0.0], [0.0, 0.0, 20.0]], "atoms": ["F1 0.00 0.00 0.00", "C2 1.39 -3.95 -0.37", "F3 1.39 -3.95 0.99", "W4 -2.27 2.52 -1.58", "W5 0.46 -5.33 -1.63", "F -0.86 2.41 0.00", "W 2.33 -2.58 -1.63", "W -1.37 -0.19 -1.58", "W 0.51 2.60 -1.58", "W 1.41 -0.10 -1.58", "W -0.41 -2.76 -1.61", "W 3.19 -5.15 -1.61", "W -0.44 -6.58 -3.83", "W -1.35 3.78 -3.78", "W -4.97 2.49 -1.66", "W -3.16 1.19 -3.78", "W -2.27 -5.26 -1.64", "W 1.39 -3.96 -3.82", "W -1.34 -3.97 -3.79", "W -0.43 1.21 -3.75", "W -4.06 -0.10 -1.64"]}, "run_times": ["the ground state of a slab in VASP, in PBEsol and then RPBE and then r²SCAN (68 atoms): 3,269 s on 16 vCPUs (AMD EPYC).", "a core hole of a slab in VASP, in PBEsol and then RPBE and then r²SCAN, 5 runs (68 atoms): 4,584 to 6,697 s each on 16 vCPUs (AMD EPYC, Intel Xeon)."]}